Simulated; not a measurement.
{"formula": "BaBr2", "space_group": "P-62m", "property": "second-order optical susceptibility", "method": {"name": "r²SCAN perturbation theory to third order, for the electrons at low frequency with the ions held, on the structure from r²SCAN+rVV10", "program": "The DFT code, with our own scripts for the figures over directions", "known_error": "In our tests on 17 crystals with gaps over 1.5 eV in r²SCAN, a main entry was typically 15% from the one measured with infrared light and at worst 3 times it, in NaNO₂, and small entries were far rougher."}, "notes": ["The response has local fields but no excitons, and keeps r²SCAN's own gap, which is about 4.3 eV on its k-mesh, though a mesh can miss the band edges.", "d is half of χ⁽²⁾, in Voigt's notation with x along a and z along c. Symmetry, and Kleinman's at low frequency, gives the entries that aren't listed, and all change sign in the inverted crystal.", "A powder's d is Kurtz and Perry's root mean square over orientations, which ignores phase matching. The largest d is a size, without its sign.", "Miller's ratio is the powder's d over the cube of the mean linear susceptibility.", "The remaining notes are on the crystal's structure and ground state.", "The gap of a halide in r²SCAN+rVV10 is typically 25 to 35% too narrow, by our tests."], "values": {"powder_d_pm_per_V": 0.56, "largest_d_with_pump_and_harmonic_polarised_alike_pm_per_V": 0.81, "light_polarised_for_that_d": "along a", "d_pm_per_V": {"d11": -0.81}, "refractive_indices_for_light_polarised": {"across c": 1.882, "along c": 1.857}, "miller_ratio_pm_per_V": 0.035}, "measured": ["Measured on BaBr2 (Pnma): refractive index 1.75 (single value).", "Measured on BaBr2 (Pnma): refractive index 1.793 (at 589 nm).", "Measured on BaBr2 (orthorhombic, Pnma): refractive index 1.75 (at 589 nm)."], "structure": {"cell": {"a": 8.482, "c": 4.826}, "sites": [["Ba", "1a", 0, 0, 0], ["Ba", "2d", "1/3", "2/3", 0.5], ["Br", "3f", 0.4093, 0, 0], ["Br", "3g", 0.7435, 0, 0.5]], "relaxed_in": "r²SCAN+rVV10", "starting_structure": "a calculated one from the Materials Cloud three-dimensional crystals database, as copied in the data set Massive Atomic Diversity"}, "ground_state": {"method": "r²SCAN+rVV10", "program": "dft", "energy_above_hull_meV_per_atom": 0, "magnetic_order": "none"}, "run_times": {"this_property": ["r²SCAN DFPT Raman tensors and χ⁽²⁾ with their ground state (9 atoms, 16 k-points, 45-point k-mesh for the density and further k-points of its own for the field's response): 35 s on 16 vCPUs (AMD EPYC)."]}}